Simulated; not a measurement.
{"formula": "La2IrZn2", "space_group": "C2/m", "property": "optical response and colour of a metal", "method": {"name": "r²SCAN", "program": "dft", "known_error": "In our tests on 21 metals, its reflectance near 633 nm missed the measured one by 4 percentage points in the median, but by 19 to 28 in copper, TiN and AuAl₂, and in an earlier test by 38 in VN."}, "notes": ["The spectrum is that of independent particles, without local fields or spin–orbit coupling. The free electrons' damping isn't calculated, but taken as 0.1 eV. The transitions between bands are smeared by 0.1 eV, and their lifetimes, which would smooth peaks and dips, are left out.", "A reflectance is a flat surface's at normal incidence, and the colour is that of its mirror reflection in daylight. They and ε are means over polarisations. The film is free-standing and has that mean ε, and the sunlight is AM1.5G. The sphere is far smaller than the wavelength, and a value for a range is a mean over photon energy.", "r²SCAN misplaces the f levels of La, so the transitions from or to them are unreliable.", "The lowest plasmon is taken as the first energy at which ε₁ rises through zero with an ε₂ under 2, or under 5 if that zero is sharp. The strongest peak of energy loss can lie far higher. Over 8 eV ε₁ often grazes zero, so the plasmon can be many eV wide, and another zero could have counted. Its energy hasn't been tested against measurement."], "values": {"unscreened_plasma_energy_of_free_electrons_eV": 3.17, "least_unscreened_plasma_energy_over_polarisations_eV": 2.77, "polarisation_of_plasmon_and_onset": "in the direction in which the crystal conducts best", "lowest_plasmon_eV": 12.39, "interband_onset_eV": null, "reflectance_percent": {"450 nm": 51, "550 nm": 49, "633 nm": 53, "650 nm": 53}, "permittivity_at_633_nm": {"ε1": -1.7, "ε2": 16}, "interband_ε2": {"0.5 eV": 83, "0.75 eV": 42, "1 eV": 33, "1.25 eV": 27, "1.5 eV": 23, "2 eV": 16, "3 eV": 13, "5 eV": 6.0}, "plasmonic_quality_−ε1/ε2_at_633_nm": 0.1, "colour_CIELAB": {"L*": 76, "a*": 3, "b*": -1, "C*": 3}, "sunlight_absorbed_by_an_opaque_piece_percent": 41, "daylight_through_a_10_nm_film_percent": 28, "width_of_hyperbolic_range_eV": 0.0, "absorption_of_a_small_sphere_in_water_um2_per_um3": {"400 to 700 nm": 17, "700 to 1350 nm": 5.9}, "mean_interband_ε2_from_800_to_2500_nm": 37}, "structure": {"cell": {"a": 11.035, "b": 4.079, "c": 11.304, "beta": 110.78}, "sites": [["La", "4i", 0.0031, 0, 0.3428], ["La", "4i", 0.1941, 0, 0.1272], ["Ir", "4i", 0.3057, 0, 0.687], ["Zn", "4i", 0.3164, 0, 0.4498], ["Zn", "4i", 0.4787, 0, 0.1087]], "relaxed_in": "r²SCAN", "starting_structure": "a calculated one from the Alexandria database"}, "ground_state": {"method": "r²SCAN", "program": "dft", "energy_above_hull_meV_per_atom": 24, "magnetic_order": "none"}, "notes_on_the_results": {"notes": ["The free electrons' plasma energy is 3.17 eV (3.7 along b, 2.9 at 18° from a and 2.8 at 39° from c). The plasmon is given for light polarised in the direction in which the crystal conducts best. That polarisation's ε₁ first rises through zero at 2.18 eV, but with an ε₂ of 15 that is too damped to count as a plasmon. The lowest zero that is sharp, or has little loss, is the plasmon at 12.39 eV.", "For light polarised in the direction in which the crystal conducts best, the ε₂ of the transitions between bands is already over 1 at 0.3 eV, the lowest energy that is looked at, so no onset is given. A clear window, in which it stays under 1 just above the plasmon, is looked for only where the plasmon lies under 5 eV.", "At 633 nm, by axis, ε is −3.6 + 16i along b, −2.2 + 16i at 8° from a and 0.84 + 18i nearly perpendicular to the ab plane. Depending on the polarisation, the reflectance runs from 51 to 55%, a contrast of 4 points.", "The absorption of a small sphere of it in water has no strong, clear peak between 0.5 and 5 eV, but rises to 84 μm² per μm³ by 5 eV. The sphere's plasmon needs ε₁ near −3.5 and a small ε₂.", "From 1.84 eV to 3.23 eV, ε₁ is negative for one polarisation and positive for another. But to count as hyperbolic it has to be larger in size than ε₂ in both, and no such range is 0.05 eV wide. Within that stretch it comes nearest at 2.49 eV, where ε is −2.0 + 15i at 44° from a and 2.0 + 15i at 23° from c.", "The remaining notes are on the crystal's structure and ground state.", "Another structure of this formula, one from Alexandria in space group C2/m too but with its atoms arranged differently, lies 12 meV per atom below the crystal."]}, "run_times": {"this_property": ["r²SCAN single point with independent-particle optics (10 atoms, 288 k-points, 144-point k-mesh for the optics, 190 bands, k·p interpolation between the k-points): 61 s on 16 vCPUs (AMD EPYC)."]}}